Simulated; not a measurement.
{"title": "A matched pair for the selective deposition of HfO₂: HfCl₄, with HexSH as the inhibitor, on Ru(0001) and on HfO₂", "precursor": "HfCl₄ [hafnium tetrachloride]", "inhibitor": "HexSH [hexanethiol]", "co-reactant": "H₂O [water]", "series": ["Selective deposition: HfCl₄ [hafnium tetrachloride], after each inhibitor, on two surfaces. The first is bare Ru(0001), and the second is amorphous HfO₂ with 6.7 OH per nm²"], "method": "Plane-wave PAW DFT, on periodic slabs. Learned potentials quenched any glass and proposed the poses and paths, and r²SCAN+rVV10 refined the lowest, so it gives the structures, bond lengths and charges. The other functionals' energies are single points on those structures, with hybrids only where the slab has a gap. A lower pose or path may exist, and only a few sorts of first reaction were searched. On a layer those were up to three sorts at what is left of the surface, and one attack on the inhibitor.", "known_errors": "Such calculations failed our test of whether they predict a measured selectivity. A kinetic rule, which we fixed beforehand, turned their energies into a call of growth on one surface, on the other, or with no selectivity. It was right for 22 of 50 published cases (44%), where always saying “no selectivity” is right for 25. Of the 25 selective cases it got 6 and had 3 backwards, and it called 9 of the other 25 selective. Where all the functionals agreed it was right for 19 of 38. On 24 further cases it got 11, as does that same guess. This tests the slabs, the energies and that rule together, and says nothing of any one energy's accuracy. The simpler comparisons of rates that are given here weren't tested themselves, and neither they nor the methods' agreement should be read as a forecast of whether or where a film grows. Each surface is one small, ideal patch, which is taken to stay as it is. A rate is that of the most reactive site that was found, however scarce, so a face with few such sites can seem as reactive as one with many. Steps, grain boundaries, dirt, later reactions, the precursor's decomposition in the gas and the growth of nuclei are left out, so a ratio of first steps' rates isn't a film's selectivity. This method's transition states missed our check against measurements: r²SCAN+rVV10 put 18 of 19, mostly of small molecules on silicon and metals, lower against the gas than experiments do, and was off by 0.38 eV on average (76% of their mean size, or 3.7 decades in a rate at 250 °C), and rev-vdW-DF2 by 0.30 eV (59%). A second check judged r²SCAN+rVV10's mean errors by pass marks that we fixed beforehand. Its measurements are mostly of small molecules, and its desorptions mostly of weakly bound ones, near 200 K. The 55 free-energy barriers to desorption from metals were 22% off, mostly too high, which passes, but is no better than guessing one value for all (rev-vdW-DF2 was 30% off, mostly too low, and misses). Without Au and Ag r²SCAN+rVV10's error is 32%, which would miss. The 31 on bare oxides and graphite were 18% off, which passes (rev-vdW-DF2 was 29% off, and misses). The 20 prefactors of desorption were 1.5 decades off, mostly too high, which only just passes, but is no better than guessing one value for all. The 16 free-energy barriers to a first reaction on metals were 26% off, mostly too low, which misses (rev-vdW-DF2 was 26% off, mostly too low, and misses). The 14 free-energy barriers to a layer's decomposition on metals were 51% off, mostly too high, which misses, and is no better than guessing one value for all (rev-vdW-DF2 was 50% off, and misses). The worst was four times too high, in a perfect layer that left its fragments no free site, and 3 more layers gave no value. The 10 chances that a precursor reacts at a collision were 4.2 decades off, too high in 8, which misses, and is no better than guessing one value for all (rev-vdW-DF2 was 4.0 decades off, too high in 8, and misses). About half of those references are our estimates from the dose that saturates a face, whereas the calculation is for its best site. The 12 chances that H₂ or CH₄ reacts at a collision with a metal were 1.6 decades off, too high in 12, which passes (rev-vdW-DF2 was 1.0 decades off, too high in 10, and passes). The 43 full layers' densities were 27% off, which misses. On metals the outcome was right for 42 of 43 molecules that react on heating, and 18 of 27 that leave whole, which misses. Another 5 of its slowest cases hadn't ended. No rate was checked for a precursor of Mo, Ru or Hf, on a native oxide, or for any precursor on a layer.", "definitions": "Energies are electronic ones, in eV, with no zero-point term. A binding energy, a top and a reaction energy count from the surface and the molecule apart, and are negative where they lie lower. A reaction's top is its highest saddle, or what stands in for one, and its products may lie higher still. Its barrier is that top above the whole molecule's bound state, as it's given. No barrier was searched between that state and the gas or a path's start, so the desorption barrier is taken as the binding's size. A reaction's values are those of the site where its path was followed, and its product may lie lower at another. A table of the fastest reaction's rates takes each method's own fastest at each temperature. But on a layer each reaction's way in from the gas was followed too, and gives the top where it's the harder step. A layer's loss counts from the intact layer, with any co-reactant apart. It's that of one of the better-held molecules, so a weaker one may go sooner, and the last ones later. A method that has no value for it is given r²SCAN+rVV10's in the fates. Those and the uptakes are a freshly dosed layer's, before any co-reactant. A star marks what is bound to the surface, and ·H a molecule or ligand that has taken up a hydrogen.", "rates": {"about": "Rates are by transition-state theory, from each named method's energies on r²SCAN+rVV10's structures, with a value for each temperature. The spread is the range of the methods' logarithms. rev-vdW-DF2 and optB88-vdW are close kin, so their agreement shows little. Gases are ideal, with their translation, rigid rotation, symmetry number and spin. Calculated vibrations are r²SCAN+rVV10's harmonic ones, of the whole molecule and of the surface's light atoms that it engages. A small imaginary one counts as real, and any under 50 cm⁻¹ is raised to that. Vibrations from the clean face are r²SCAN+rVV10's harmonic ones for the same sort of state without the inhibitor, so they leave out any entropy that crowding takes. Estimated vibrations come from a rule of ours, which turns a gas's rigid motions into soft vibrations and is fitted to calculated ones, so their prefactors are only typical ones. On 919 calculated states, most of them outside that fit, it misses the free energy's thermal part by 12% on average (about 13-fold in a rate at 280 °C), and by far more with bulky ligands, so it's shifted to match a like calculated state where there is one. Every site is taken to cover 0.2 nm², to match the calculated one, to ignore its neighbours and to trap each molecule that strikes it while it's empty. Desorption follows from that by detailed balance. “At once” marks a constant over kT/h, about 10¹³ s⁻¹, where this theory fails and no spread is given. A reaction's rate is how fast an unreacted site is converted for good, if that were its only reaction. A product can fall back until its by-product leaves, or until a further step uses it up, which is assumed to take a second. Only the time that a site spends unreacted is counted, so a rate can exceed that step's. A reaction with no barrier, whose product lies below the bound molecule, is taken straight from the gas, with no wait as that molecule, so its rate is an upper limit. A layer's group that leaves as a molecule counts as lost only once it's in the gas. An H atom that splits off an arriving molecule on a metal is assumed not to return. The rate includes the wait for a molecule, so it can't exceed the collisions, and methods that all reach that limit may still differ on the barrier. Tunnelling, other conformers and a weakly bound molecule's free gliding are left out, so the spread isn't the whole error. These are single steps on an ideal face, and not rates of growth.", "celsius": [150, 250, 350], "pressures_Pa": {"precursor": 10, "inhibitor": 100, "co-reactant": 100}}, "surfaces": {"Ru(0001)": {"is": "bare Ru(0001)", "work_function_eV": {"r²SCAN+rVV10": 5.15}}, "HfO₂": {"is": "amorphous HfO₂ with 6.7 OH per nm²", "note": "This is one patch of 1.2 nm² of one glass, whose sites differ from each other and from other patches'.", "slab's_band_edges_from_the_vacuum_eV": {"r²SCAN+rVV10": {"highest_filled": -5.69, "lowest_empty": -1.4}, "HSE06-D3(BJ)": {"highest_filled": -6.39, "lowest_empty": -1.07}}}}, "precursor_on_the_clean_surfaces": {"Ru(0001)": {"whole_molecule": {"held_by": "4 bonds between its Hf and the face's Ru and 3 bonds between its Cl and the face's Ru", "shortest_distances_Å": {"its Hf to the face's Ru": 2.54, "its Cl to the face's Ru": 2.45}, "its_most_stretched_bond": "Hf–Cl, by 10%", "bader_charge_of_the_bound_molecule_e": -0.32, "binding_energy_eV": {"r²SCAN+rVV10": -2.91, "rev-vdW-DF2": -2.4, "optB88-vdW": -2.38, "spread": "0.53 eV (18%)"}, "vibrations": "calculated", "desorption": {"log10_prefactor_per_second_at_250_C": 17.1, "log10_rate_constant_per_second": {"r²SCAN+rVV10": [-16.3, -9.9, -5.6], "rev-vdW-DF2": [-10.2, -5.0, -1.4], "optB88-vdW": [-9.9, -4.7, -1.2], "spread": [6.4, 4.4]}}}, "fastest_reaction_by_r²SCAN+rVV10_at_250_C": {"equation": "HfCl₄ → HfCl₃* + Cl*", "doubts": ["Some of these results are doubtful; see the notes after them."], "sort": "scission of its Hf–Cl bond", "lengths_at_its_top_Å": {"Hf–Cl, parting": 4.21}, "bader_charge_of_the_gas's_atoms_at_its_end_e": -0.28, "reaction_energy_eV": {"r²SCAN+rVV10": -2.92, "rev-vdW-DF2": -2.41, "optB88-vdW": -2.32, "spread": "0.60 eV (21%)"}, "vibrations": "calculated", "log10_prefactor_per_second_at_250_C": 12.7, "notes_on_the_results": {"doubts": ["By r²SCAN+rVV10 at 250 °C its product mostly falls back, so its rate rests on the assumed further step, and would be higher if that is quicker, as when its parts move apart on the metal or one of them desorbs.", "Its saddle is very loose, or another motion's."]}}}, "HfO₂": {"whole_molecule": {"held_by": "2 bonds between its Hf and the face's O, 1 bond between its Cl and the face's Hf and 2 hydrogen bonds between its Cl and the face's H", "shortest_distances_Å": {"its Hf to the face's O": 2.13, "its Cl to the face's Hf": 2.75, "its Cl to the face's H": 2.24}, "its_most_stretched_bond": "Hf–Cl, by 9%", "bader_charge_of_the_bound_molecule_e": -0.12, "binding_energy_eV": {"r²SCAN+rVV10": -2.85, "rev-vdW-DF2": -2.36, "optB88-vdW": -2.59, "HSE06-D3(BJ)": -3.03, "ωB97M-V": -3.01, "spread": "0.67 eV (24%)"}, "vibrations": "calculated", "desorption": {"log10_prefactor_per_second_at_250_C": 17.6, "log10_rate_constant_per_second": {"r²SCAN+rVV10": [-15.0, -8.7, -4.5], "rev-vdW-DF2": [-9.2, -4.1, -0.6], "optB88-vdW": [-11.9, -6.3, -2.5], "HSE06-D3(BJ)": [-17.2, -10.5, -6.0], "ωB97M-V": [-16.9, -10.3, -5.9], "spread": [8.0, 6.4, 5.4]}}}, "fastest_reaction_by_r²SCAN+rVV10_at_250_C": {"equation": "O–H* + HfCl₄ → O–HfCl₃* + HCl", "sort": "exchange of its Cl with the face's O–H", "lengths_at_its_top_Å": {"O–H, parting": 1.39, "H–Cl, forming": 1.43, "Hf–O, forming": 1.88}, "reaction_energy_with_the_by_product_in_the_gas_eV": {"r²SCAN+rVV10": -1.53, "rev-vdW-DF2": -1.23, "optB88-vdW": -1.38, "HSE06-D3(BJ)": -1.68, "ωB97M-V": -1.65, "spread": "0.45 eV (29%)"}, "desorption_barrier_of_the_by_product_eV": {"r²SCAN+rVV10": 0.39, "rev-vdW-DF2": 0.37, "optB88-vdW": 0.41, "HSE06-D3(BJ)": 0.42, "ωB97M-V": 0.34, "spread": "0.08 eV (21%)"}, "vibrations": "calculated", "log10_prefactor_per_second_at_250_C": 12.5}, "other_reactions": [{"equation": "HfCl₄ → HfCl₃* + Cl*", "r²SCAN+rVV10": {"reaction_energy_eV": -2.65}, "notes_on_the_results": {"doubts": ["At 250 °C its product mostly falls back."]}}]}}, "inhibitor_on_the_clean_surfaces": {"Ru(0001)": {"whole_molecule": {"held_by": "2 bonds between its S and the face's Ru", "shortest_distances_Å": {"its S to the face's Ru": 2.3}, "bader_charge_of_the_bound_molecule_e": -0.03, "binding_energy_eV": {"r²SCAN+rVV10": -2.33, "rev-vdW-DF2": -1.97, "optB88-vdW": -1.95, "spread": "0.38 eV (16%)"}, "vibrations": "calculated", "desorption": {"log10_prefactor_per_second_at_250_C": 18.7, "log10_rate_constant_per_second": {"r²SCAN+rVV10": [-8.6, -3.4, 0.1], "rev-vdW-DF2": [-4.4, 0.0, 3.0], "optB88-vdW": [-4.2, 0.2, 3.2], "spread": [4.4, 3.6, 3.1]}}}, "fastest_reaction_by_r²SCAN+rVV10_at_250_C": {"equation": "HexSH → C₆H₁₃S* + H*", "doubts": ["Some of these results are doubtful; see the notes after them."], "sort": "a reaction in which its S–H bond parts", "bader_charge_of_the_gas's_atoms_at_its_end_e": -0.56, "vibrations": "calculated", "notes_on_the_results": {"doubts": ["No barrier was found on the path to its product, so its rate is an upper limit."]}}, "other_reactions": [{"equation": "HexSH → C₆H₁₃S* + H*, by S–H scission", "doubts": ["Some of these results are doubtful; see the notes after them."], "notes_on_the_results": {"doubts": ["Another proposed path, which might be lower, came to nothing in DFT."]}}, {"equation": "HexSH → C₆H₁₃S* + H*, by C–H scission", "doubts": ["Some of these results are doubtful; see the notes after them."], "notes_on_the_results": {"doubts": ["Another proposed path, which might be lower, came to nothing in DFT.", "Its reaction energy is that of a lower form of the product, to which no way was calculated."]}}]}, "HfO₂": {"whole_molecule": {"held_by": "1 bond between its S and the face's Hf", "shortest_distances_Å": {"its S to the face's Hf": 2.94}, "bader_charge_of_the_bound_molecule_e": 0.02, "binding_energy_eV": {"r²SCAN+rVV10": -1.24, "rev-vdW-DF2": -1.08, "optB88-vdW": -1.37, "HSE06-D3(BJ)": -1.46, "ωB97M-V": -1.33, "spread": "0.38 eV (31%)"}, "vibrations": "calculated", "desorption": {"log10_prefactor_per_second_at_250_C": 18.2, "log10_rate_constant_per_second": {"r²SCAN+rVV10": [4.6, 7.2, 9.0], "rev-vdW-DF2": [6.6, 8.8, 10.3], "optB88-vdW": [3.1, 6.0, 7.9], "HSE06-D3(BJ)": [2.1, 7.2], "ωB97M-V": [3.5, 6.3, 8.2]}}}, "fastest_reaction_by_r²SCAN+rVV10_at_250_C": {"equation": "OH* + HexSH → C₆H₁₃S* + H₂O", "doubts": ["Its top is the highest structure on the lowest way through all that DFT's search calculated, and may be no true saddle.", "Some of these results are doubtful; see the notes after them."], "sort": "condensation of its S–H with the face's O–H group", "lengths_at_its_top_Å": {"S–H, parting": 1.59, "H–O, forming": 1.28, "Hf–S, forming": 2.85}, "reaction_energy_with_the_by_product_in_the_gas_eV": {"r²SCAN+rVV10": -0.37, "rev-vdW-DF2": -0.24, "optB88-vdW": -0.43, "HSE06-D3(BJ)": -0.67, "ωB97M-V": -0.45, "spread": "0.43 eV (116%)"}, "desorption_barrier_of_the_by_product_eV": {"r²SCAN+rVV10": 0.87, "rev-vdW-DF2": 0.72, "optB88-vdW": 0.81, "HSE06-D3(BJ)": 0.75, "ωB97M-V": 0.89, "spread": "0.17 eV (20%)"}, "vibrations": "calculated", "log10_prefactor_per_second_at_250_C": 12.5, "notes_on_the_results": {"doubts": ["An approximate top stands in for its transition state, so its rate is rough."]}}, "other_reactions": [{"equation": "HexSH → C₆H₁₃S* + H*, by S–H scission", "notes_on_the_results": {"doubts": ["At 250 °C its product mostly falls back."]}}]}}, "inhibitor_layers": {"Ru(0001)": {"form": "a layer of C₆H₁₃S from HexSH, held by S–Ru bonds (HexSH → C₆H₁₃S* + ½ H₂)", "molecules_in_the_cell": 9, "molecules_per_nm2": 5.7, "height_Å": 10.6, "bonds_to_the_face": {"S–Ru": {"for_each_molecule": 2.9, "mean_Å": 2.37}}, "share_of_the_face_hidden_from_above": 0.99, "widest_opening_from_above_Å": 0.4, "widest_opening_with_one_missing_Å": 1.2, "energy_of_adding_the_first_eV": {"r²SCAN+rVV10": -3.2, "rev-vdW-DF2": -2.84, "optB88-vdW": -2.82, "spread": "0.38 eV (12%)"}, "loss_by_heat": {"equation": "C₆H₁₃S* → C₆H₁₃* + S*", "doubts": ["Some of these results are doubtful; see the notes after them."], "reaction_energy_eV": {"r²SCAN+rVV10": 0.09, "rev-vdW-DF2": 0.09, "optB88-vdW": 0.12, "spread": "0.03 eV"}, "vibrations": "calculated and estimated", "log10_rate_of_crossing_its_top_per_molecule_per_second": {"r²SCAN+rVV10": [4.2, 5.9, 7.1], "rev-vdW-DF2": [5.6, 7.0, 8.0], "optB88-vdW": [5.7, 7.2, 8.1], "spread": [1.5, 1.3, 1.0]}, "notes_on_the_results": {"doubts": ["By r²SCAN+rVV10 at 250 °C its product mostly falls back, so its rate of crossing is an upper limit on its decomposing by this path.", "In C₆H₁₃S* → C₆H₁₃* + S* nothing was followed to the gas. Its products were reached by no joined path, and may still lie far above their lowest places. So the molecule may decompose nearly as fast as it crosses that top.", "Its reaction energy is that of a lower form of the product, to which no way was calculated.", "The layer is crowded, in that its weakest molecule gains 0.8 eV less than a lone one in r²SCAN+rVV10. Any one molecule's loss can relieve that, so a fast loss may only thin the layer."]}}, "loss_by_H₂O": {"equation": "C₆H₁₃S* + H₂O → HexSH + OH*", "doubts": ["Some of these results are doubtful; see the notes after them."], "note": "In r²SCAN+rVV10 its top is crossed far faster than this, and the rate is set by the escape of what leaves.", "reaction_energy_with_the_by_product_adsorbed_eV": {"r²SCAN+rVV10": 0.82, "rev-vdW-DF2": 0.88, "optB88-vdW": 0.77, "spread": "0.11 eV (13%)"}, "reaction_energy_with_the_by_product_in_the_gas_eV": {"r²SCAN+rVV10": 2.58, "rev-vdW-DF2": 2.48, "optB88-vdW": 2.72, "spread": "0.24 eV (9%)"}, "the_same_with_the_product_settled_to_a_lower_form_which_the_rates_do_not_use_eV": {"r²SCAN+rVV10": 2.25, "rev-vdW-DF2": 2.21, "optB88-vdW": 2.42, "spread": "0.21 eV (9%)"}, "vibrations": "calculated", "notes_on_the_results": {"doubts": ["A stretch of its way has no located saddle, and a higher one may lie there.", "The layer is crowded, in that its weakest molecule gains 0.8 eV less than a lone one in r²SCAN+rVV10. Any one molecule's loss can relieve that, so a fast loss may only thin the layer."]}}}, "HfO₂": {"form": "a layer of C₆H₁₃S from HexSH, held by S–Hf bonds, in place of some of the face's OH (HexSH + OH* → C₆H₁₃S* + H₂O)", "molecules_in_the_cell": 5, "molecules_per_nm2": 4.2, "height_Å": 7.3, "bonds_to_the_face": {"S–Hf": {"for_each_molecule": 1.8, "mean_Å": 2.65}}, "share_of_the_face_hidden_from_above": 0.92, "widest_opening_from_above_Å": 1.9, "widest_opening_with_one_missing_Å": 2.8, "face's_protons_left_in_the_cell": {"O–H": 3}, "energy_of_adding_the_first_eV": {"r²SCAN+rVV10": -0.38, "rev-vdW-DF2": -0.27, "optB88-vdW": -0.47, "HSE06-D3(BJ)": -0.76, "ωB97M-V": -0.45, "spread": "0.49 eV (129%)"}, "loss_by_heat": {"equation": "C₆H₁₃S* + H* → HexSH", "doubts": ["Some of these results are doubtful; see the notes after them."], "note": "In r²SCAN+rVV10 its top is crossed far faster than this, and the rate is set by the escape of what leaves.", "reaction_energy_with_the_by_product_adsorbed_eV": {"r²SCAN+rVV10": 0.2, "rev-vdW-DF2": 0.14, "optB88-vdW": 0.12, "HSE06-D3(BJ)": 0.28, "ωB97M-V": 0.21, "spread": "0.16 eV (80%)"}, "reaction_energy_with_the_by_product_in_the_gas_eV": {"r²SCAN+rVV10": 1.34, "rev-vdW-DF2": 1.17, "optB88-vdW": 1.45, "HSE06-D3(BJ)": 1.42, "ωB97M-V": 1.46, "spread": "0.29 eV (22%)"}, "vibrations": "calculated", "log10_rate_per_molecule_per_second": {"r²SCAN+rVV10": [4.8, 7.5, 9.3], "rev-vdW-DF2": [6.8, 9.1, 10.5], "optB88-vdW": [3.5, 6.5, 8.4], "HSE06-D3(BJ)": [3.9, 6.8, 8.7], "ωB97M-V": [3.4, 6.4, 8.3], "spread": [3.4, 2.7, 2.2]}, "notes_on_the_results": {"doubts": ["The layer is crowded, in that its weakest molecule gains 0.8 eV less than a lone one in r²SCAN+rVV10. Any one molecule's loss can relieve that, so a fast loss may only thin the layer."]}}, "loss_by_H₂O": {"equation": "C₆H₁₃S* + H₂O → HexSH + OH*", "doubts": ["Some of these results are doubtful; see the notes after them."], "reaction_energy_with_the_by_product_in_the_gas_eV": {"r²SCAN+rVV10": 0.46, "rev-vdW-DF2": 0.42, "optB88-vdW": 0.67, "HSE06-D3(BJ)": 0.66, "ωB97M-V": 0.59, "spread": "0.25 eV (54%)"}, "vibrations": "calculated", "notes_on_the_results": {"doubts": ["The layer is crowded, in that its weakest molecule gains 0.8 eV less than a lone one in r²SCAN+rVV10. Any one molecule's loss can relieve that, so a fast loss may only thin the layer."]}}, "notes_on_the_results": {"doubts": ["At 200 °C, with the inhibitor at 100 Pa and what it gives off at 0.1 Pa, this layer's free energy is up to 0.6 eV a cell above that of a layer of 2 molecules, by r²SCAN+rVV10 and a lone molecule's thermal terms. So it would fill only with more of the inhibitor, or less of that gas."]}}}, "precursor_on_a_full_layer": {"Ru(0001)": {"note": "These take the layer as given, though r²SCAN+rVV10 doesn't show it to stay at 150 or 250 or 350 °C.", "not_searched": ["The products of scission of its Hf–Cl bond didn't keep their bonds as DFT relaxed them."], "whole_molecule": {"held_by": "no bond or hydrogen bond, going by distances", "shortest_distances_Å": {"its Hf to an inhibitor's H": 2.81}, "height_of_its_Hf_above_the_undisturbed_layer's_highest_heavy_atom_Å": 3.6, "bader_charge_of_the_bound_molecule_e": -0.04, "binding_energy_eV": {"r²SCAN+rVV10": -0.29, "rev-vdW-DF2": -0.25, "optB88-vdW": -0.4, "spread": "0.15 eV (52%)"}, "vibrations": "estimated", "desorption": {"log10_rate_constant_per_second": {"r²SCAN+rVV10": ["at once", "at once", "at once"], "rev-vdW-DF2": ["at once", "at once", "at once"], "optB88-vdW": ["at once", "at once", "at once"]}}}}, "HfO₂": {"note": "These take the layer as given, though r²SCAN+rVV10 doesn't show it to stay at 150 or 250 or 350 °C.", "doubts": ["Some of these results are doubtful; see the notes after them."], "not_searched": ["The products of scission of its Hf–Cl bond didn't keep their bonds as DFT relaxed them."], "whole_molecule": {"held_by": "bonding of its Hf to the face's O, bonding of its Cl to the face's Hf and hydrogen bonding of its Cl to the face's H", "shortest_distances_Å": {"its Cl to the face's Hf": 2.77, "its Hf to the face's O": 2.05}, "height_of_its_Hf_above_the_undisturbed_layer's_highest_heavy_atom_Å": -7.3, "bader_charge_of_the_bound_molecule_e": -0.15, "binding_energy_eV": {"r²SCAN+rVV10": -0.76, "rev-vdW-DF2": -0.39, "optB88-vdW": -0.65, "HSE06-D3(BJ)": -1.15, "ωB97M-V": -1.0, "spread": "0.76 eV (100%)"}, "vibrations": "estimated", "desorption": {"log10_prefactor_per_second_at_250_C": 18.2, "log10_rate_constant_per_second": {"r²SCAN+rVV10": [9.4, 11.1, 12.2], "rev-vdW-DF2": ["at once", "at once", "at once"], "optB88-vdW": [10.7, 12.1, 13.1], "HSE06-D3(BJ)": [4.6, 7.2, 9.0], "ωB97M-V": [6.5, 8.7, 10.2]}}}, "notes_on_the_results": {"doubts": ["The search moved inhibitors by up to 2.3 Å across the face, and the energies include that. No barrier to those moves was calculated, so the layer may block more than this shows.", "Other bonds changed too, or an inhibitor was pushed up, and the energies include that."]}}}, "precursor_on_a_layer_with_one_molecule_missing": {"Ru(0001)": {"note": "These take the layer as given, though r²SCAN+rVV10 doesn't show it to stay at 150 or 250 or 350 °C.", "whole_molecule": {"held_by": "no bond or hydrogen bond, going by distances", "shortest_distances_Å": {"its Hf to an inhibitor's H": 3.2}, "height_of_its_Hf_above_the_undisturbed_layer's_highest_heavy_atom_Å": 1.1, "bader_charge_of_the_bound_molecule_e": -0.04, "binding_energy_eV": {"r²SCAN+rVV10": -0.53, "rev-vdW-DF2": -0.45, "optB88-vdW": -0.68, "spread": "0.23 eV (43%)"}, "vibrations": "estimated", "desorption": {"log10_prefactor_per_second_at_250_C": 16.5, "log10_rate_constant_per_second": {"r²SCAN+rVV10": [11.5, 12.5, 13.1], "rev-vdW-DF2": [12.5, "at once", "at once"], "optB88-vdW": [9.7, 11.0, 11.9], "spread": [2.8, null, null]}}}}, "HfO₂": {"note": "These take the layer as given, though r²SCAN+rVV10 doesn't show it to stay at 150 or 250 or 350 °C.", "doubts": ["Some of these results are doubtful; see the notes after them."], "whole_molecule": {"held_by": "bonding of its Hf to the face's O, bonding of its Hf to an inhibitor's S, bonding of its Cl to the face's Hf and hydrogen bonding of its Cl to the face's H", "shortest_distances_Å": {"its Cl to the face's Hf": 2.9, "its Hf to an inhibitor's S": 2.71, "its Hf to the face's O": 2.13}, "height_of_its_Hf_above_the_undisturbed_layer's_highest_heavy_atom_Å": -6.5, "bader_charge_of_the_bound_molecule_e": -0.19, "binding_energy_eV": {"r²SCAN+rVV10": -1.92, "rev-vdW-DF2": -1.48, "optB88-vdW": -1.81, "HSE06-D3(BJ)": -2.19, "ωB97M-V": -2.28, "spread": "0.80 eV (42%)"}, "vibrations": "estimated", "desorption": {"log10_prefactor_per_second_at_250_C": 17.8, "log10_rate_constant_per_second": {"r²SCAN+rVV10": [-4.2, 0.0, 2.9], "rev-vdW-DF2": [1.0, 4.2, 6.4], "optB88-vdW": [-2.9, 1.1, 3.7], "HSE06-D3(BJ)": [-7.4, -2.6, 0.7], "ωB97M-V": [-8.5, -3.5, -0.1], "spread": [9.5, 7.7, 6.5]}}}, "other_reactions": [{"doubts": ["Some of these results are doubtful; see the notes after them."], "notes_on_the_results": {"doubts": ["At 250 °C its product mostly falls back.", "Its saddle wasn't followed down to the reactants and the products.", "Other bonds changed too, or an inhibitor was pushed up, and the energies include that."]}}], "notes_on_the_results": {"doubts": ["Other bonds changed too, or an inhibitor was pushed up, and the energies include that."]}}}, "comparison": {"about": "These are calculated steps on ideal slabs, and no forecast of whether or where a film grows, even where the methods agree. A rule that we built on such steps called 22 of 50 published cases of selective deposition rightly (44%), where always saying “no selectivity” gets 25. What follows comes from the same states as the rates above. The precursor's uptake is how often an empty site gains it for at least a second. Where the bound molecule stays that long, every collision is assumed to count, less any that a calculated saddle before that state turns back. Otherwise it's the collisions times the chance of its likeliest reaction that leaves its central atom there. It has a range where a product can fall back or carry that atom off, or where the whole molecule, if it ignored its neighbours, would fill most sites but leaves within a second, as the further step that uses that state up takes a second or no time. Where r²SCAN+rVV10 has a by-product leave within that second, its calculated exit is the further step, and gives no range. By our own criterion the inhibitor stays where a lone molecule takes the layer's form within 100 s at 100 Pa, and then can't return to the gas within a second. A form that loses an H to a metal, or an acidic one to a bare metallic nitride's N or a metal's adsorbed O (whose hop to the metal is assumed), stays instead unless it's over 0.2 eV uphill in free energy, with that H adsorbed or gone as H₂ at 0.1 Pa, and always where we lack the H's energy. The layer is then taken to be complete, unless heat removes one of its molecules, or takes one over the top of a scission on a metal (other than a β hydrogen's), within a second, which may only thin it, and the precursor then has no rate. Nor has it where a form that wouldn't last crosses such a top, or loses one of two fragments other than H, sooner than it returns to the gas. Otherwise, where no form stays the surface is taken to be clean, though a few molecules may still break there, and where only another form does, whose layer wasn't calculated, the precursor has no rate. A layer is full by our own cut-off on what a further molecule gains, and a missing molecule's site is as it was before the inhibitor came. Further bonds, cross-links and reactions of a molecule's leftover ligands are left out, and only a few sorts of loss were searched. A form that has given off a by-product is assumed not to return, though on a hydroxylated oxide it might, by taking a neighbouring OH's proton.", "the_inhibitor's_fate": {"Ru(0001)": {"r²SCAN+rVV10": ["thins or decomposes", "thins or decomposes", "thins or decomposes"], "rev-vdW-DF2": ["thins or decomposes", "thins or decomposes", "thins or decomposes"], "optB88-vdW": ["thins or decomposes", "thins or decomposes", "thins or decomposes"]}, "HfO₂": {"r²SCAN+rVV10": ["thins or decomposes", "thins or decomposes", "thins or decomposes"], "rev-vdW-DF2": ["thins or decomposes", "thins or decomposes", "thins or decomposes"], "optB88-vdW": ["thins or decomposes", "thins or decomposes", "thins or decomposes"], "HSE06-D3(BJ)": ["thins or decomposes", "thins or decomposes", "thins or decomposes"], "ωB97M-V": ["thins or decomposes", "thins or decomposes", "thins or decomposes"]}}, "log10_of_the_precursor's_uptake_on_Ru(0001)_over_that_on_HfO₂": {"without the inhibitor": {"r²SCAN+rVV10": [0.0, 0.0, 0.0], "rev-vdW-DF2": [0.0, 0.0, 0.0], "optB88-vdW": [0.0, 0.0, 0.0], "spread": [0.0, 0.0, 0.0]}}, "at_250_C": {"the inhibitor": "By r²SCAN+rVV10, on Ru(0001) the inhibitor thins or decomposes, and on HfO₂ it thins or decomposes. On Ru(0001) heat breaks up a better-held molecule of the layer in very roughly 10^-6 s (C₆H₁₃S* → C₆H₁₃* + S*, +0.1 eV), though its fragments may rejoin. What that leaves can differ from the calculated gap. On HfO₂ the inhibitor's own barrier is rough, as its top is no saddle. On HfO₂ heat removes a better-held molecule of the layer in about 10^-8 s (C₆H₁₃S* + H* → HexSH, +1.3 eV), which may only thin it, as it's crowded. What that leaves can differ from the calculated gap. On HfO₂ H₂O removes a better-held molecule of the layer in about 10^0 s (C₆H₁₃S* + H₂O → HexSH + OH*, +0.5 eV). What that leaves can differ from the calculated gap.", "without the inhibitor": "By r²SCAN+rVV10, on Ru(0001) the precursor binds by 2.9 eV and stays, and is assumed to be taken up at every collision, which is an upper limit, as any barrier on its way in is left out. On HfO₂ the precursor binds by 2.8 eV and stays, and is assumed to be taken up at every collision, which is an upper limit, as any barrier on its way in is left out. Its calculated uptake is within tenfold on the two by all 3 methods. It's over 1 s⁻¹ on both by all 3 methods."}}}